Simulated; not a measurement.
{"step": "Ir(CH2CHCH2)(CO)3* → Ir(CO)3* + CH2CHCH2*", "covered_by": "CO*, 9 in the cell, or 5.6 a nm²", "face": "Ir(111)", "about": "Part of a network of reactions for the thermal atomic layer deposition of Ir on itself. The slab was cut from the crystal at rev-vdW-DF2's lattice (a = 3.859 Å), and is 11.1 Å thick, with its lowest 67% of atoms held. In rev-vdW-DF2's tests of this slab with Cl, CO and an adatom, a finer k-mesh than the energies' moved an energy of adsorption by up to 0.02 eV (1.0%), a wider cell (where the site was the same) by 0.05 eV (2.3%), and more held layers by 0.06 eV (2.9%), where the percentages are of those energies' mean size.", "method": "Plane-wave PAW DFT in our DFT code. rev-vdW-DF2 made the structures and vibrations, from starts that learned potentials proposed, and r²SCAN+rVV10, optB88-vdW and RPBE are single points on those structures. optB88-vdW is close kin to rev-vdW-DF2, so their agreement shows little. RPBE has no dispersion, so it binds large fragments too weakly, to the slab and to each other. A star marks what is adsorbed. Energies are electronic, with no zero-point energy unless they say so. PET-MAD ran with D3 dispersion. The slab is Ir150, with its lowest 100 atoms held, in a cell of 1.61 nm² by 30 Å, with a dipole correction. Its k-mesh is 2×2 shifted for structures and 3×3 shifted for energies, which are extrapolated from a Gaussian smearing of 0.2 eV. Each energy had a search for lower electronic states. rev-vdW-DF2's also tested for a magnet, and the other methods have spin only where it found one. In a bond or a structure the slab's atoms are marked (s) and the layer's (l), and z is from the slab's highest atom under the layer alone. Atoms count as bonded within 1.22 times the sum of their covalent radii plus 0.1 Å, and hollows of different stacking aren't told apart. Wavenumbers are with the slab held still, so by the reduced mass the stretch of a bond to one of its atoms is too low, by up to about half where that atom is much the lighter. The layer is held still too, so the stretch of a heavy atom's bond to one of its light atoms can be several times too low. The layer's copies are spectators, and whatever the equation names is added to them. Every structure has that same count, which stay whole on the slab but are arranged anew, and its energy is taken against the layer alone, as its own search arranged it, which needn't be the lowest way. What is added can squeeze the spectators into the rest of a small cell, which can cost more than on a wide face at this coverage. Only a metal atom that is added, bare or in a complex, may bond to spectators, and not if one of its ligands is their like. Any other bond to one counts as another species, and so as another step. Whether such a layer would form, or last at a process's temperature, isn't tested here. Each reactant and product is at its lowest found, in a cell of its own with the whole layer. But Ir(CH2CHCH2)(CO)3* was sought by landing the free molecule, so a lower form may lie behind a barrier. A path may pass through such a form, and the values still count from the given one.", "the_layer_alone_in_rev-vdW-DF2": {"copies_by_their_bonds": {"C to 1 Ir": 9}}, "search": "The learned potential PET-MAD began 32 scans, tried tops in 112 further arrangements of the spectators, and refined the lowest. A further search put DFT's top on the clean face among the spectators. Another search began from a low pose of Ir(CH2CHCH2)(CO)3* that DFT had relaxed. DFT tried only the lowest few paths, and a lower one may exist. Moves between sites, of the spectators too, are taken to be faster than the step.", "known_errors": ["Against 15 barriers of small molecules on Ru, Rh, Ir and NiAl, derived from measurements (three are those of functionals that match molecular beams, one of them RPBE), the mean absolute error was 0.41 eV (46% of the mean size) in rev-vdW-DF2, 0.50 (55%) in r²SCAN+rVV10, 0.35 (39%) in optB88-vdW and 0.16 (18%) in RPBE. On average rev-vdW-DF2 put the 7 from the gas 0.56 eV (77%) too low, the 5 splittings on the surface 0.29 eV (31%) too low and the 3 recombinations 0.28 eV (22%) too high. In rev-vdW-DF2, 29 differences between them of over 0.2 eV (0.87 on average) were 58% off, and 86% had the right sign. So rev-vdW-DF2 missed our pass mark (0.2 eV and 25%, with differences under 50% off and 85% right in sign). RPBE met it. Trends between faces are barely tested. No measured case had a halogen, a precursor or a large ligand, or was on Mo or a silicide.", "In all 26 whole reactions that were checked against tabulated enthalpies (of metal halides, carbonyls and RuO₄), all four methods put the way from the gaseous precursor to the film too far uphill, by a mean 1.6 to 1.9 eV a molecule (47% to 57% of the mean size). Their spread doesn't show this error, and how it's shared among the steps is unknown.", "That check is of clean faces. Among spectators only two values were checked, water's binding among O on Ru and CO's barrier to burning among O on Rh (with 0.44 of a layer, against the measured 0.5), and the mean absolute error was 0.18 eV (20% of the mean size) in rev-vdW-DF2, 0.33 (37%) in r²SCAN+rVV10, 0.18 (21%) in optB88-vdW and 0.27 (30%) in RPBE. These are too few for a pass.", "A lower arrangement may exist. A fragment that is no step's reactant has seldom had such a start.", "Of 161 random states and tops on covered faces, a search twice as long from another seed found one lower by over 0.1 eV for 29 (18%), by 1.12 eV at most, and only a higher one for 25. It found one for 1 of the 2 that had none.", "In 14 random cases with no spin in the narrower cells, VASP's r²SCAN+rVV10 gave the saddles' heights over their two ends within 0.008 eV of this program's on average (1.0% of their mean size), and 0.04 eV at worst."], "outcome": "The top is a saddle that was converged on DFT's forces, with a negative curvature along its mode. DFT relaxations from its two sides gave the structures before and after it. Those could stop at 0.05 eV/Å, so either may be a shelf and no true minimum.", "top_above_the_reactants_eV": {"covered": {"rev-vdW-DF2": 1.18, "r²SCAN+rVV10": 1.19, "optB88-vdW": 1.14, "RPBE": 1.46, "range": "0.32 eV, 26% of their mean size (0.05 eV without RPBE)"}, "clean": {"rev-vdW-DF2": 0.57, "r²SCAN+rVV10": 0.55, "optB88-vdW": 0.64, "RPBE": 0.96}}, "top_above_the_free_molecule_eV": {"covered": {"rev-vdW-DF2": -2.08, "r²SCAN+rVV10": -2.74, "optB88-vdW": -2.03, "RPBE": 0.97, "range": "3.71 eV, 190% of their mean size (0.71 eV without RPBE)", "signs": "differ, but only by RPBE's"}, "clean": {"rev-vdW-DF2": -3.34, "r²SCAN+rVV10": -4.01, "optB88-vdW": -3.14, "RPBE": -0.83}}, "rise_of_the_top_from_the_clean_face_eV": {"rev-vdW-DF2": 1.27, "r²SCAN+rVV10": 1.27, "optB88-vdW": 1.12, "RPBE": 1.81, "range": "0.69 eV, 50% of their mean size (0.15 eV without RPBE)", "signs": "agree"}, "entrance": "PET-MAD pressed the molecule through the layer onto the slab and lifted it off in several ways, and DFT relaxed only the highest point of the lowest one or two, with the height of its centre held and springs that keep its bonds from stretching far, which can raise it. A point whose layer then moved by over 0.8 Å is passed over, so the easiest way in may be lower. It lay 2.0 Å from the slab, and at -0.68 eV against the free molecule in rev-vdW-DF2. So no clear barrier over the gas was seen, but the potential may hide one further in. The layer moved by up to 0.5 Å in that relaxation, so a point further in may lie higher.", "rates": {"about": "By transition-state theory, at kT/h over the highest in free energy of the top and the two sides, with no tunnelling, diffusion or count of equivalent paths. Where two fragments meet, a constant is per site, and is to be multiplied by both coverages. The adsorbate's atoms vibrate harmonically on a rigid slab, with imaginary modes and those under 50 cm⁻¹ raised to that, which understates the entropy of what is loosely bound. They leave out the layer's own vibrations and the entropy of its arrangements. The products apart have no energy here, so no rise to them is counted.", "°C": [200, 300, 400], "forward": {"rev-vdW-DF2_zero_point_change_to_the_top_eV": -0.05, "rev-vdW-DF2_prefactor_over_the_top_at_300_°C_per_s": "7.2e+12", "log10_rate_constant_per_s": {"rev-vdW-DF2": [0.7, 2.9, 4.4], "r²SCAN+rVV10": [0.7, 2.8, 4.3], "optB88-vdW": [1.1, 3.2, 4.7], "RPBE": [-2.2, 0.5, 2.3], "range": [3.3, 2.7, 2.4], "range_without_RPBE": [0.4, 0.4, 0.4]}}, "from_the_gas": {"about": "Of an ideal gas that is trapped at every collision, and then either leaves or takes this step, on 15 sites a nm². It assumes a free way to where the path begins, which may be a ready hole in the layer, so the real chance may be orders of magnitude lower.", "collisions_per_site_and_s_at_10_Pa": [4500.0, 4100.0, 3800.0], "log10_chance_per_collision_if_the_way_in_is_free": {"rev-vdW-DF2": [0.0, 0.0, 0.0], "r²SCAN+rVV10": [0.0, 0.0, 0.0], "optB88-vdW": [0.0, 0.0, 0.0], "RPBE": [-18.0, -16.1, -14.7], "range": [18.0, 16.1, 14.7], "range_without_RPBE": [0.0, 0.0, 0.0]}}}, "in_rev-vdW-DF2": {"apart": {"Ir(CH2CHCH2)(CO)3*": "Ir to 3 Ir; C to 1 Ir (×2); C to 3 Ir"}, "along_the_path": {"before": {"eV_against_the_top_on_the_structures_mesh": -0.55, "parting_Ir1–C2_Å": 2.13, "bonded": "Ir to 3 Ir; C to 1 Ir (×4)"}, "top": {"eV_against_the_top_on_the_structures_mesh": 0.0, "parting_Ir1–C2_Å": 2.59, "bonded": "Ir to 3 Ir; C to 1 Ir (×4)"}, "after": {"eV_against_the_top_on_the_structures_mesh": -0.84, "parting_Ir1–C2_Å": 3.77, "bonded": "Ir to 3 Ir; C to 1 Ir (×5)"}}, "at_the_top": {"bonds_to_the_slab_Å": {"Ir1–Ir(s)": [2.6, 2.62, 2.94], "C5–Ir(s)": [2.22], "C7–Ir(s)": [2.15], "C10–Ir(s)": [2.1], "C14–Ir(s)": [2.11]}, "own_bonds_Å": {"C2–C5": 1.43, "C5–C7": 1.48, "Ir1–C10": 2.0, "C10–O11": 1.18, "Ir1–C12": 1.89, "C12–O13": 1.15, "Ir1–C14": 2.0, "C14–O15": 1.18}, "bader_charge_e": -0.31, "bader_charges_e": {"Ir1": 0.43, "C2": -0.1, "C5": -0.07, "C7": -0.1, "C10": 0.79, "O11": -1.1, "C12": 0.97, "O13": -1.08, "C14": 0.79, "O15": -1.09}, "work_function_eV": {"the_layer_alone": 6.1, "with_it": 5.91}, "wavenumbers_cm-1": "181i 54 62 77 89 97 103 142 165 173 189 207 221 359 366 387 404 422 440 455 472 493 524 533 545 693 719 830 922 953 1011 1056 1161 1199 1320 1403 1415 1754 1798 2024 2861 2962 3029 3031 3132", "to_the_nearest_spectators_Å": ["H9–C(l) 2.48", "C10–C(l) 2.96", "C7–C(l) 2.99"], "structure_Å": "Ir1 0.00 0.00 1.96; C2 -0.13 -2.49 2.68; H3 0.74 -2.21 3.28; H4 -1.10 -2.26 3.11; C5 -0.01 -3.72 1.97; H6 -0.93 -4.35 2.01; C7 1.25 -4.48 1.91; H8 2.09 -3.85 2.23; H9 1.26 -5.41 2.49; C10 1.96 -0.42 1.91; O11 2.90 -0.68 2.57; C12 0.04 0.80 3.67; O13 0.06 1.33 4.69; C14 -1.99 -0.20 1.88; O15 -2.98 -0.34 2.51; Ir(s) -1.47 -0.35 -0.16; Ir(s) 1.51 -0.37 -0.14; Ir(s) 0.02 1.97 -0.22; Ir(s) -0.01 -2.69 0.01; Ir(s) 1.41 -5.01 -0.17; C(l) -0.18 -7.31 1.80; C(l) 2.61 2.47 1.77; C(l) 4.15 -5.20 1.81"}}, "doubts": ["Some of these results are doubtful; see the notes after them."], "notes_on_the_results": {"doubts": ["Ir(CH2CHCH2)(CO)3* has a ligand that touches its Ir only by another atom than the usual C, which is 2.78 Å away.", "Ir(CH2CHCH2)(CO)3* is 0.66 eV higher in rev-vdW-DF2 in the lowest pose found with no bond past the usual limit.", "In rev-vdW-DF2 1 of 5 starts of Ir(CH2CHCH2)(CO)3* didn't stay as they were. The lowest of those became Ir(CH2CHCH2)(CO)2* + CO*, 0.37 eV above the given state, which may be short-lived.", "Ir(CH2CHCH2)(CO)3* on the clean face has a ligand that touches its Ir only by another atom than the usual C, which is 2.81 Å away.", "Ir(CH2CHCH2)(CO)3* on the clean face is 0.35 eV higher in rev-vdW-DF2 in the lowest pose found with no bond past the usual limit.", "In rev-vdW-DF2 2 of 6 starts of Ir(CH2CHCH2)(CO)3* on the clean face didn't stay as they were. The lowest of those became Ir(CH2CHCH2)(CO)2* + CO*, 0.31 eV below the given state, which may be short-lived.", "On PET-MAD 58 of 112 starts of Ir(CH2CHCH2)(CO)3* on the clean face broke up, so it may split as it lands. Its state is only the lowest that stayed whole."]}, "run_times": ["a search for a fragment's layers with the learned potential PET-MAD (212 atoms): 5,103 s on 16 vCPUs (AMD EPYC).", "anneals by molecular dynamics, and relaxations with a learned potential, and not DFT (168 atoms): 141 s on one shared H100.", "relaxations with a learned potential, and not DFT (168 atoms): 1 s on one shared H100.", "rev-vdW-DF2 relaxation of a slab in our DFT code, 4 runs (168 atoms): 200 to 463 s each on 16 vCPUs (AMD EPYC, Intel Xeon).", "a run of our DFT code that needed more memory, 3 runs (168 to 183 atoms): 396 to 694 s each on 16 vCPUs (Intel Xeon).", "rev-vdW-DF2 single point on a slab in our DFT code, with a search for lower electronic states, 3 runs (168 to 183 atoms): 722 to 1,028 s each on 32 vCPUs (AMD EPYC, Intel Xeon).", "a search for a fragment's poses with the learned potential PET-MAD (165 atoms): 4,742 s on 16 vCPUs (AMD EPYC).", "a search for a step's saddles with the learned potential PET-MAD, 4 runs (165 to 183 atoms): 1,456 to 6,009 s each on 16 vCPUs (AMD EPYC, Intel Xeon).", "a search for a fragment's poses among spectators with the learned potential PET-MAD (183 atoms): 4,087 s on 16 vCPUs (Intel Xeon).", "rev-vdW-DF2 search for a saddle and its ends in our DFT code, with the learned potential PET-MAD choosing the steps, 3 runs (183 atoms): 2,416 to 7,572 s each on 16 vCPUs (AMD EPYC, Intel Xeon).", "r²SCAN+rVV10 single point on a slab in our DFT code, with a search for lower electronic states, 2 runs (168 to 183 atoms): 719 to 980 s each on 16 vCPUs (AMD EPYC, Intel Xeon).", "optB88-vdW single point on a slab in our DFT code, with a search for lower electronic states, 2 runs (168 to 183 atoms): 270 to 340 s each on 16 vCPUs (AMD EPYC, Intel Xeon).", "RPBE single point on a slab in our DFT code, with a search for lower electronic states, 2 runs (168 to 183 atoms): 234 to 236 s each on 16 vCPUs (AMD EPYC).", "rev-vdW-DF2 single point on a slab in our DFT code, with a search for lower electronic states (168 atoms): 275 s on 16 vCPUs (Intel Xeon).", "rev-vdW-DF2 force constants of an adsorbate by finite differences in our DFT code, 3 runs (183 atoms): 2,073 to 4,978 s each on 16 vCPUs (AMD EPYC, Intel Xeon)."]}